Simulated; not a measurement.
{"formula": "TiSnO4", "space_group": "I4_1md", "property": "core-level binding energy in X-ray photoemission", "of": {"line": "Sn 3d5/2"}, "method": {"name": "HSE06 without the valence electrons' spin–orbit coupling, with a core electron taken out of one atom in a supercell of 48 atoms, and the valence electrons relaxed (ΔSCF)", "program": "dft", "known_error": "In our tests without moments, this calculation in HSE06 put 15 measured lines of elements past Ti too low by 0.4 to 2.8 eV, so only differences between one element's crystals should be set against measurements."}, "notes": ["The hole leaves the supercell charged. The DFT code adds 0.48 eV for its periodic images, with the electrons' permittivity of 5.1 to 5.8 that it gives in r²SCAN.", "Counted from the valence band's top, an energy tells as much of that top as of the atom's charge, and a spectrum that is counted from the Fermi level would lie higher.", "The energies are the calculation's own, with no measured line to set their scale. In the supercell, the DFT code's search for a lower state of the electrons was off. Satellites, vibrations and surfaces are left out.", "The remaining notes are on the crystal's structure and ground state.", "The gap in r²SCAN is typically 20 to 30% too narrow, by our tests."], "structure": {"cell": {"a": 6.618, "c": 6.177}, "sites": [["Ti", "4a", 0, 0, 0], ["Sn", "4a", 0, 0, 0.4978], ["O", "8b", 0, 0.1932, 0.7589], ["O", "8b", 0, 0.1965, 0.2363]], "relaxed_in": "r²SCAN", "starting_structure": "a calculated one from the Alexandria database"}, "values": {"binding_energy_from_the_valence_band_top_eV": 481.08, "counted_from": "the valence band's top"}, "ground_state": {"method": "r²SCAN", "program": "dft", "energy_above_hull_meV_per_atom": 49, "magnetic_order": "none"}, "notes_on_the_results": {"notes": ["The same calculation in plain r²SCAN gives 484.29 eV. Part of that difference is the core's own, and alike in all of the element's crystals.", "The remaining notes are on the crystal's structure and ground state.", "Another structure of this formula, one from the Materials Project in space group Cmmm, lies 24 meV per atom below the crystal."]}, "run_times": {"this_property": ["HSE06 single point (12 atoms, 32 k-points): 15 s on 16 vCPUs (AMD EPYC).", "r²SCAN DFPT permittivity and Born charges with their ground state (12 atoms, 5×5×5 k-mesh, further k-points of its own for the field's response): 10 s on 16 vCPUs (AMD EPYC).", "pydefect, image-charge correction: 3 s on 4 vCPUs (AMD EPYC).", "HSE06 ΔSCF core-level binding energy from a ground state and a spin-polarised core-hole run (48 atoms, 2×2×2 k-mesh): 7.4 min on 16 vCPUs (AMD EPYC).", "r²SCAN single point (12 atoms, 32 k-points): 8 s on 4 vCPUs (AMD EPYC).", "r²SCAN ΔSCF core-level binding energy from a ground state and a spin-polarised core-hole run (48 atoms, 2×2×2 k-mesh): 31 s on 16 vCPUs (AMD EPYC).", "Together these used 2.2 vCPU-hours."]}}